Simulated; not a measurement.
{"material": "amorphous SiO₂/largely crystalline HfO₂ with an oxide layer of 75% Ac and 25% Y", "family": "dipole layers between amorphous silica and largely crystalline hafnia", "design": {"dopant": "Y", "codopant": "Ac", "share": 75}, "added_cations_1e14_per_cm2": {"Ac": 5.44, "Y": 1.81}, "method": "Learned potentials made this structure. NEP89 quenched the two films, and PET-MAD relaxed them, and then, with every mass set to 25 u, melted the middle of the stack at 5000 K, held it at 3200 K for 4.5 ps, cooled it to 1400 K in 9 ps and then to 100 K, and relaxed it. r²SCAN at 500 eV (PAW, Γ point, dipole correction) then relaxed it for up to 12 steps, towards 0.12 eV/Å. Atoms tagged 0 stayed where the potentials put them, and those tagged 2 moved as one body. The undoped stacks' and crystalline oxides' values were calculated beforehand in the DFT code, with the same PAW files. A threshold shift is the vacuum step of a blank, which is the same stack with a layer of HfO₂, less this stack's.", "check_against_measurements": "This method missed its check: for six elements, differences between mean shifts were 0.32 V off, where 0.25 was allowed and predicting no change gives 0.44. That supports a large change's direction, and not its size. The other quantities are unchecked. No measured shift was compared for Ac. Measured with Y alone, in other stacks: −0.14 V for 0.1 nm of its oxide, and −0.22 V for 0.7 nm (Zheng et al., IEEE Transactions on Electron Devices, 2022).", "limits": "There is no silicon channel, gate metal or fixed charge, and the layer was put at the interface by hand. The potentials have no explicit long-range electrostatics. PET-MAD's energies favour large dipoles more than r²SCAN's do, so it probably exaggerates differences between layers. The slab's free faces can set its gap. The melt's height is fixed by an assumed volume for each oxide, which the added thickness mostly repeats.", "note": "This is one small glass. Its step scatters from glass to glass by 0.6 to 1.2 V, depending on the layer, so only the mean of many is a prediction. A state's shares are as the DFT code divides it among the atoms, and another division would give other shares.", "zero_of_the_shifts": "The blank only adds HfO₂ to HfO₂, which should shift nothing, yet its vacuum step lies 0.26 ± 0.05 V from that of the stack with no layer, for an unknown cause. So the zero of these shifts is unsure by about that much, and those from the blank were mostly more negative than the measured ones.", "threshold_shift_of_all_cells_V": {"mean": -0.555, "standard_error": 0.07, "cells": 128, "mean_from_the_stack_with_no_layer": -0.291}, "r2SCAN": {"vacuum_step_hafnia_less_silica_eV": -1.222, "slab_gap_eV": 3.821, "highest_filled_state_shares": {"Si": 0.0, "O": 0.94, "Hf": 0.01, "Y": 0.01, "Ac": 0.03}, "lowest_empty_state_shares": {"Si": 0.0, "O": 0.41, "Hf": 0.58, "Y": 0.0, "Ac": 0.01}, "threshold_shift_V": -0.383, "largest_force_left_eV_per_angstrom": 0.18, "dopants": {"Ac": {"effective_coordination_number": 5.51, "oxygen_bond_angstrom": 2.552, "share_of_its_oxygens_on_Si": 0.32, "share_of_its_oxygens_on_Hf": 0.68}, "Y": {"effective_coordination_number": 5.27, "oxygen_bond_angstrom": 2.307, "share_of_its_oxygens_on_Si": 0.36, "share_of_its_oxygens_on_Hf": 0.55}}, "Si_O_Si_bridges": 43, "oxygens_on_one_Si": 10, "O_O_bonds": 0}, "structure_from_the_learned_potentials": {"cell_angstrom": [10.5, 10.5, 30.0], "elements": "Si Si O O Si O O Si O Si Si Si O O O O Si Si O O O O Si O O O O O Si O Si O O O O O Si O Si O Si O O O O O O O O O Si O Si Si Si Si O Si O O O O O Si Si O O O O O O Si O Hf O Hf O O O O O O O O O Hf O Hf Hf O O O O O O Hf Hf O Hf Hf O O O O O O Hf Hf O Hf Hf Hf O O Hf O Hf O O Hf O Hf O O Hf Hf O Hf O O O O O O Hf O O O O Hf O Hf O O Y O O Y O O O O Ac Ac Ac O O Ac Ac O O O O Ac", "tags": "01100001000110100010110101011010010101101011100000010111000111101101010122212111112121121221121211112112222111212221222222221211222111221122111111111111111111111111", "positions_angstrom": [[4.136, 7.156, 6.425], [7.288, 9.85, 12.422], [7.609, 2.447, 11.158], [8.192, 3.64, 8.744], [0.783, 10.255, 6.077], [3.46, 0.611, 9.109], [5.888, 6.121, 8.644], [3.998, 6.276, 11.773], [10.328, 5.417, 8.022], [1.398, 2.364, 6.571], [1.23, 7.497, 5.996], [6.401, 4.911, 17.246], [8.328, 9.358, 11.249], [1.045, 3.868, 6.147], [3.716, 4.823, 11.082], [9.166, 0.664, 8.942], [3.33, 0.616, 7.502], [4.938, 7.411, 9.041], [4.767, 6.407, 13.167], [4.761, 0.127, 6.963], [8.14, 8.404, 15.736], [5.271, 2.43, 12.795], [5.347, 4.935, 7.622], [3.224, 0.891, 11.792], [4.253, 4.158, 8.531], [6.35, 8.757, 13.197], [7.31, 9.97, 7.178], [1.378, 6.702, 9.955], [9.059, 7.953, 10.977], [4.71, 5.647, 6.306], [8.652, 3.326, 10.263], [0.608, 2.029, 7.952], [0.932, 1.259, 5.442], [1.062, 0.573, 10.153], [3.703, 7.352, 7.984], [2.502, 6.933, 12.238], [5.804, 9.42, 7.247], [2.735, 3.126, 13.353], [7.509, 5.362, 11.673], [8.168, 1.87, 6.797], [0.018, 1.457, 9.331], [9.794, 10.191, 6.674], [6.22, 0.324, 11.631], [5.152, 2.512, 10.286], [2.422, 9.111, 10.914], [0.265, 6.257, 5.553], [1.03, 7.616, 7.626], [5.348, 8.243, 6.178], [2.071, 10.156, 7.096], [5.714, 8.797, 8.75], [7.937, 3.423, 7.17], [10.106, 2.65, 10.311], [8.584, 0.428, 7.421], [2.595, 0.208, 10.453], [4.841, 4.096, 10.135], [1.533, 7.742, 11.179], [6.418, 3.913, 6.993], [10.377, 4.962, 6.46], [2.784, 7.264, 5.568], [4.536, 7.297, 10.606], [0.035, 8.006, 11.759], [8.842, 4.73, 10.999], [4.875, 4.655, 16.729], [0.256, 6.779, 8.791], [3.699, 1.914, 13.059], [6.199, 4.833, 10.796], [2.973, 2.084, 6.872], [9.47, 7.559, 9.443], [0.846, 8.879, 5.226], [7.901, 6.956, 11.532], [8.918, 4.305, 6.215], [6.112, 1.932, 11.481], [3.556, 0.385, 24.71], [10.176, 7.383, 23.246], [6.042, 2.134, 22.946], [6.007, 5.722, 20.244], [6.04, 5.633, 22.953], [10.167, 4.055, 21.165], [5.16, 8.465, 18.515], [9.821, 5.315, 18.733], [9.248, 2.199, 18.947], [1.85, 7.117, 20.224], [0.791, 9.132, 22.954], [5.477, 7.642, 16.027], [0.789, 5.634, 22.96], [9.078, 5.674, 20.554], [2.854, 7.49, 15.187], [2.263, 2.134, 24.338], [1.241, 9.01, 20.113], [8.805, 3.882, 24.715], [8.766, 2.139, 22.751], [6.871, 10.358, 17.0], [6.888, 9.955, 20.157], [3.518, 2.14, 22.754], [4.724, 7.245, 21.116], [10.176, 3.883, 23.243], [0.42, 2.929, 19.678], [8.674, 8.26, 18.589], [7.008, 8.405, 17.432], [8.525, 8.87, 20.517], [6.041, 9.132, 22.951], [10.103, 10.157, 20.712], [10.023, 7.449, 21.089], [3.517, 9.131, 22.758], [3.554, 3.883, 24.713], [8.763, 5.632, 22.758], [2.262, 5.632, 24.343], [3.716, 7.832, 16.981], [6.855, 3.454, 17.88], [4.918, 9.198, 20.342], [2.262, 9.132, 24.342], [8.376, 0.109, 15.521], [8.805, 0.386, 24.705], [8.803, 7.383, 24.716], [7.511, 9.132, 24.339], [2.409, 6.053, 17.365], [10.179, 0.384, 23.238], [6.364, 3.882, 24.764], [3.514, 5.632, 22.756], [7.513, 2.134, 24.335], [3.553, 7.382, 24.711], [4.929, 0.384, 23.24], [6.366, 0.385, 24.764], [1.114, 3.882, 24.77], [3.018, 5.736, 20.762], [7.511, 5.632, 24.341], [4.809, 3.899, 21.127], [3.517, 2.172, 20.562], [1.116, 0.384, 24.764], [1.113, 7.385, 24.774], [6.363, 7.384, 24.767], [3.482, 9.75, 16.534], [4.84, 0.687, 21.083], [7.435, 7.067, 20.748], [4.925, 3.883, 23.239], [8.765, 9.129, 22.756], [3.016, 3.028, 16.244], [2.304, 3.977, 20.091], [0.791, 2.135, 22.951], [4.926, 7.381, 23.24], [7.412, 5.28, 16.038], [3.113, 4.144, 17.92], [7.47, 4.413, 20.53], [1.709, 1.429, 19.986], [6.88, 6.809, 14.403], [3.91, 0.868, 14.303], [1.013, 8.87, 18.166], [0.226, 6.769, 17.429], [4.175, 2.388, 18.683], [0.192, 5.365, 15.749], [1.122, 3.258, 17.86], [10.131, 0.816, 16.096], [2.368, 5.046, 14.744], [7.207, 2.077, 20.098], [1.71, 0.704, 17.201], [7.592, 1.953, 15.538], [8.179, 0.064, 13.555], [3.97, 8.988, 13.762], [9.201, 3.488, 16.58], [7.38, 5.105, 13.224], [6.629, 6.117, 18.336], [3.072, 9.665, 19.858], [4.218, 5.539, 19.201], [5.322, 1.891, 16.241]]}, "structure_after_r2SCAN": {"cell_angstrom": [10.5, 10.5, 30.0], "elements": "Si Si O O Si O O Si O Si Si Si O O O O Si Si O O O O Si O O O O O Si O Si O O O O O Si O Si O Si O O O O O O O O O Si O Si Si Si Si O Si O O O O O Si Si O O O O O O Si O Hf O Hf O O O O O O O O O Hf O Hf Hf O O O O O O Hf Hf O Hf Hf O O O O O O Hf Hf O Hf Hf Hf O O Hf O Hf O O Hf O Hf O O Hf Hf O Hf O O O O O O Hf O O O O Hf O Hf O O Y O O Y O O O O Ac Ac Ac O O Ac Ac O O O O Ac", "tags": "01100001000110100010110101011010010101101011100000010111000111101101010122212111112121121221121211112112222111212221222222221211222111221122111111111111111111111111", "positions_angstrom": [[4.136, 7.156, 6.425], [7.26, 9.889, 12.302], [7.511, 2.5, 11.176], [8.192, 3.64, 8.744], [0.783, 10.255, 6.077], [3.46, 0.611, 9.109], [5.888, 6.121, 8.644], [4.018, 6.34, 11.747], [10.328, 5.417, 8.022], [1.398, 2.364, 6.571], [1.23, 7.497, 5.996], [5.944, 5.149, 17.09], [8.312, 9.335, 11.164], [1.045, 3.868, 6.147], [3.692, 4.902, 11.051], [9.166, 0.664, 8.942], [3.33, 0.616, 7.502], [4.938, 7.411, 9.041], [4.885, 6.494, 13.046], [4.761, 0.127, 6.963], [8.05, 8.487, 15.72], [5.146, 2.234, 12.873], [5.347, 4.935, 7.622], [3.201, 0.688, 11.784], [4.253, 4.158, 8.531], [6.351, 8.85, 13.144], [7.31, 9.97, 7.178], [1.345, 6.6, 9.958], [9.038, 7.929, 10.958], [4.71, 5.647, 6.306], [8.599, 3.32, 10.281], [0.608, 2.029, 7.952], [0.932, 1.259, 5.442], [1.056, 0.612, 10.152], [3.703, 7.352, 7.984], [2.503, 6.966, 12.199], [5.804, 9.42, 7.247], [2.554, 3.061, 13.017], [7.472, 5.345, 11.666], [8.168, 1.87, 6.797], [0.002, 1.477, 9.34], [9.794, 10.191, 6.674], [6.205, 0.321, 11.456], [5.038, 2.543, 10.363], [2.318, 9.034, 10.671], [0.265, 6.257, 5.553], [1.03, 7.616, 7.626], [5.348, 8.243, 6.178], [2.071, 10.156, 7.096], [5.714, 8.797, 8.75], [7.937, 3.423, 7.17], [10.054, 2.644, 10.332], [8.584, 0.428, 7.421], [2.563, 0.14, 10.403], [4.801, 4.123, 10.15], [1.511, 7.704, 11.126], [6.418, 3.913, 6.993], [10.377, 4.962, 6.46], [2.784, 7.264, 5.568], [4.517, 7.357, 10.576], [0.016, 7.938, 11.747], [8.82, 4.729, 11.001], [4.382, 5.153, 16.618], [0.256, 6.779, 8.791], [3.491, 1.805, 12.996], [6.184, 4.838, 10.75], [2.973, 2.084, 6.872], [9.468, 7.556, 9.422], [0.846, 8.879, 5.226], [7.887, 6.94, 11.544], [8.918, 4.305, 6.215], [6.025, 1.917, 11.507], [2.957, 0.664, 24.407], [9.576, 7.662, 22.943], [5.443, 2.413, 22.643], [5.454, 6.017, 20.037], [5.44, 5.912, 22.65], [9.615, 4.349, 20.85], [4.68, 8.564, 18.239], [9.286, 5.605, 18.396], [8.712, 2.477, 18.735], [1.36, 7.536, 20.16], [0.191, 9.41, 22.651], [5.305, 7.768, 15.759], [0.189, 5.913, 22.656], [8.526, 5.956, 20.19], [2.847, 6.959, 14.937], [1.664, 2.413, 24.035], [0.688, 9.4, 19.952], [8.205, 4.161, 24.412], [8.166, 2.418, 22.447], [6.38, 10.505, 16.565], [6.308, 10.189, 19.762], [2.919, 2.42, 22.451], [4.139, 7.536, 20.844], [9.576, 4.162, 22.94], [-0.083, 3.083, 19.466], [8.143, 8.391, 18.422], [6.526, 8.637, 17.193], [7.943, 9.142, 20.264], [5.441, 9.411, 22.648], [9.465, 10.517, 20.566], [9.451, 7.73, 20.814], [2.917, 9.41, 22.454], [2.954, 4.162, 24.409], [8.163, 5.911, 22.455], [1.662, 5.911, 24.04], [3.411, 7.342, 16.812], [6.281, 3.647, 17.662], [4.338, 9.438, 19.974], [1.662, 9.411, 24.038], [8.136, 0.231, 15.335], [8.205, 0.665, 24.402], [8.204, 7.662, 24.413], [6.912, 9.411, 24.036], [1.715, 6.163, 17.213], [9.58, 0.663, 22.934], [5.764, 4.161, 24.461], [2.914, 5.911, 22.453], [6.913, 2.413, 24.032], [2.954, 7.661, 24.408], [4.329, 0.663, 22.937], [5.766, 0.664, 24.461], [0.514, 4.161, 24.467], [2.428, 6.021, 20.449], [6.911, 5.911, 24.038], [4.24, 4.205, 20.822], [2.986, 2.43, 20.275], [0.516, 0.663, 24.461], [0.514, 7.664, 24.471], [5.763, 7.663, 24.464], [2.797, 9.182, 16.253], [4.277, 0.923, 20.8], [6.852, 7.365, 20.566], [4.326, 4.162, 22.936], [8.166, 9.408, 22.453], [2.608, 3.393, 15.881], [1.746, 4.218, 19.827], [0.192, 2.414, 22.648], [4.326, 7.66, 22.937], [7.001, 5.403, 15.91], [2.532, 4.306, 17.613], [6.919, 4.702, 20.288], [1.177, 1.599, 19.921], [6.855, 6.889, 14.259], [3.537, 0.892, 14.36], [0.265, 9.207, 18.096], [-0.541, 7.169, 17.045], [3.58, 2.561, 18.379], [-0.435, 5.656, 15.45], [0.658, 3.31, 17.632], [9.86, 0.854, 15.968], [1.689, 5.025, 14.31], [6.689, 2.346, 19.929], [1.515, 0.607, 16.97], [7.372, 2.08, 15.304], [8.176, 0.178, 13.364], [3.903, 8.881, 13.956], [8.846, 3.688, 16.398], [7.325, 5.054, 13.2], [6.211, 6.332, 18.181], [2.549, 9.964, 19.365], [3.648, 5.931, 18.892], [5.092, 2.233, 15.886]]}, "run_times": ["melt and quench of 2 cells with the learned potential PET-MAD, 64 runs (164 atoms): 2,298 to 8,428 s each on 4 vCPUs (AMD EPYC, Intel Xeon).", "r²SCAN relaxation, 128 runs (164 atoms): 363 to 3,059 s each on 16 vCPUs (AMD EPYC, Intel Xeon).", "HSE06 single point, 4 runs (164 atoms): 1,008 to 1,417 s each on 16 vCPUs (AMD EPYC, Intel Xeon)."]}